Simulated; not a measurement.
{"formula": "C8H18Cl4N2O4Pt", "space_group": "P2_1/c", "property": "spin–orbit splittings at the band edges", "method": {"name": "r²SCAN with spin–orbit coupling", "program": "dft", "known_error": "In our tests on 11 semiconductors with no atom heavier than tellurium, r²SCAN's split-off energies were typically 5% under the measured ones (in Carrier and Wei, arXiv:cond-mat/0403409), while its gaps are usually too narrow, and its spin splittings have had only one test against measurement (Sakano et al., arXiv:1205.3005)."}, "notes": ["The bands, and so the gap, were made self-consistent with spin–orbit coupling, with no atom moved.", "The crystal has an inversion, which with time reversal keeps every level twofold, so no band's spins are split.", "Coordinates of k are in the reciprocal axes of the conventional cell.", "The remaining notes are on the crystal's structure and ground state.", "In a crystal of molecules, the gap in r²SCAN+rVV10 was typically 35 to 45% narrower than by G₀W₀ in our tests.", "With spin–orbit coupling a gap in r²SCAN+rVV10 is usually too narrow, so it needn't be nearer the real one than the gap without."], "values": {"r²SCAN_gap_without_the_coupling_eV": 2.48, "r²SCAN_gap_with_the_coupling_eV": 2.3, "valence_top_at": "near k = (0.5, 0.17, −0.17)", "conduction_bottom_at": "Γ", "valence_spin_splitting_meV": 0, "valence_spin_splitting_coefficient_α_eV_Å": 0, "conduction_spin_splitting_meV": 0, "conduction_spin_splitting_coefficient_α_eV_Å": 0}, "structure": {"cell": {"a": 8.061, "b": 10.069, "c": 10.67, "beta": 125.08}, "sites": [["N", "4e", 0.2317, 0.0812, 0.5285], ["H", "4e", 0.0226, 0.0165, 0.6534], ["H", "4e", 0.1351, 0.6142, 1.0118], ["H", "4e", 0.1773, 0.1772, 0.5095], ["H", "4e", 0.1372, 0.697, 0.3035], ["H", "4e", 0.291, 0.0703, 0.4657], ["H", "4e", 0.3372, 0.0501, 0.759], ["H", "4e", 0.3419, 0.6655, 0.6226], ["H", "4e", 0.4637, 0.2285, 0.2423], ["H", "4e", 0.4789, 0.528, 0.1998], ["Pt", "2a", 0, 0, 0], ["C", "4e", 0.0644, 0.5172, 0.9713], ["C", "4e", 0.3475, 0.698, 0.8207], ["C", "4e", 0.4018, 0.063, 0.6941], ["C", "4e", 0.4557, 0.6798, 0.7453], ["O", "4e", 0.2132, 0.7042, 0.2568], ["O", "4e", 0.3797, 0.6326, 0.9287], ["Cl", "4e", 0.1066, 0.1619, 0.1836], ["Cl", "4e", 0.2214, 0.0867, 0.9491]], "relaxed_in": "r²SCAN+rVV10", "starting_structure": "a measured one from the Crystallography Open Database"}, "ground_state": {"method": "r²SCAN+rVV10", "program": "dft", "energy_above_hull_meV_per_atom": 134, "magnetic_order": "none"}, "notes_on_the_results": {"notes": ["Without the coupling, neither edge is a threefold level that lies clear of the other bands, so no split-off energy is given."]}, "run_times": {"this_property": ["r²SCAN single point, 2 runs (74 atoms): 14 s (16 k-points) and 17 s (60 k-points) on 16 vCPUs.", "r²SCAN single point with band energies, 2 runs (74 atoms, 16 k-points): 14 s (bands at 33 k-points) and 31 s (bands at 51 k-points) on 16 vCPUs.", "r²SCAN+SOC single point with band energies (74 atoms, 16 k-points, with a search for the band edges over many further k-points): 28 s on 16 vCPUs (AMD EPYC).", "Together these used 28 vCPU-minutes."]}}